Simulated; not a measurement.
{"film": "amorphous Ga₂O₃", "defect": "none", "method": "Plane-wave PAW DFT in VASP 6.6.1, with the potentials In_d, Ga_d_GW, Zn, O and H, at 450 eV, in a periodic amorphous cell of about 72 metal atoms, made self-consistent at the one k-point (¼, ¼, ¼). Each run begins with a rough one in PBEsol, which in a charged cell gives a BRMIX warning, as it starts from neutral atoms. Every run is a single point at a structure that r²SCAN relaxed in our DFT code, in a cell that a learned potential had quenched. r²SCAN and LAK are meta-GGAs, and HSE06 is a screened hybrid. A quadrupole coupling, as NMR sees it, is C_Q = eQV_zz/h, where V_zz is the largest principal value in size of the electric field gradient at the nucleus, with the atoms at rest and no spin. η is that tensor's asymmetry, from 0 to 1, and near 1 the sign of C_Q means little. Q is 2.85783 for ²H, −25.58 for ¹⁷O, 772 for ¹¹⁵In, 107 for ⁷¹Ga and 122 for ⁶⁷Zn, in mb (Pyykkö, Mol. Phys. 116, 1328, 2018), the last good to 8%. The cores are frozen, so their polarisation is left out. Semicore r²SCAN frees the s and p shells under the metals' d shells, with their _sv_GW potentials at 520 eV. In, Ga and Zn count as bonded to O within 2.65, 2.35 and 2.5 Å, and to H within 2.45, 2.2 and 2.25, and H to O within 1.3.", "film's_making": "The film is modelled by 8 cubic, periodic and stoichiometric cells of 180 atoms, with no surface and no hydrogen of their own. A learned potential cooled each from a melt, at 10 K/ps from 1,900 to 700 K, at no pressure. r²SCAN relaxed the cells to zero pressure, though a cube keeps a shear stress of about 1 GPa, and aged them: it put a vacancy (neutral, and +2) or a proton at each O, or a hydride beside each metal atom, relaxed, undid that and relaxed again, and kept any form that was over 0.04 eV lower with no O–O or metal–metal bond. A wider search can still find lower ones. A sputtered or ALD film isn't made so, and its structure may differ.", "known_errors": "Against PySCF's r²SCAN with all electrons in 11 small molecules, the gradients at In, Ga and Zn were on average 10 to 12% too small with the usual potentials, and 2 to 4% with semicore ones, which free the next s and p shells. With either they were about 4% too small at O, and 3% too large at H. In four cells of amorphous InGaZnO₄, semicore potentials raised In's by 10%, Ga's by 9% and Zn's by 4%. No value here is corrected for that. In five defects' cells with the usual potentials, a cutoff of 600 eV or four k-points moved an element's in r²SCAN by under 1% on average. No larger cell was tried, and no second code has repeated a film.", "lab_check": "Against seven measured couplings of Zn, Ga and O in crystalline oxides and hydroxides, r²SCAN's median miss was 20%, which misses our bar of 15%, LAK's 20% and HSE06's 18%. r²SCAN's were 20 to 26% too small at three Ga, 43% at the one Zn, and up to 17% too large at three O. With semicore potentials, which we tried afterwards, its median miss was 18%. We found none at In or H, or in a film.", "series": "Quadrupole couplings: perfect cells of amorphous Ga₂O₃", "cell": {"name": "cell 6", "atoms": "Ga72 O108", "side_Å": 12.91, "film's_density_g/cm³": 5.26}, "⁷¹Ga": {"columns": "the atom (and its neighbours), its shortest and longest bonds in Å, C_Q in MHz in r²SCAN, LAK, HSE06 and semicore r²SCAN, and η in r²SCAN", "rows": ["0 (4 O) 1.83 1.88 10.4 10.4 10.7 11.2 0.50", "1 (5 O) 1.90 2.00 22.3 22.3 22.9 23.6 0.08", "2 (4 O) 1.85 1.92 7.5 7.6 7.7 8.1 0.77", "3 (5 O) 1.90 2.02 -18.5 -18.6 -19.0 -20.2 0.96", "4 (4 O) 1.83 1.92 32.6 32.6 33.4 35.0 0.09", "5 (4 O) 1.83 1.87 -13.5 -13.4 -13.8 -15.1 0.80", "6 (4 O) 1.82 1.87 9.1 9.0 9.2 10.0 0.53", "7 (5 O) 1.88 2.01 4.5 4.5 4.5 4.6 0.24", "8 (4 O) 1.78 1.96 33.8 33.7 34.6 36.8 0.57", "9 (4 O) 1.80 1.91 -17.9 -17.9 -18.7 -19.9 0.39", "10 (5 O) 1.88 1.96 19.3 19.4 19.8 21.0 0.31", "11 (5 O) 1.84 2.03 -25.3 -25.5 -26.2 -27.2 0.93", "12 (5 O) 1.87 2.09 22.3 22.3 23.0 23.9 0.82", "13 (4 O) 1.80 1.85 12.8 13.0 13.2 14.1 0.82", "14 (4 O) 1.85 1.87 18.1 18.2 -18.9 -20.3 0.99", "15 (5 O) 1.87 1.98 -15.1 -15.0 -15.5 -16.1 0.75", "16 (5 O) 1.85 2.07 -19.7 -20.0 -20.6 -21.3 0.53", "17 (5 O) 1.88 2.00 7.5 7.4 7.7 8.1 0.63", "18 (6 O) 1.87 2.07 -11.4 -11.6 -11.6 -11.7 0.29", "19 (5 O) 1.82 2.28 19.2 19.3 19.8 20.8 0.58", "20 (4 O) 1.82 1.88 13.4 13.4 13.8 14.8 0.58", "21 (4 O) 1.82 1.88 -11.4 -11.4 -12.0 -13.0 0.92", "22 (4 O) 1.81 1.89 -18.9 -19.0 -19.4 -20.3 0.04", "23 (4 O) 1.79 1.89 -18.7 -18.7 -19.7 -20.7 0.89", "24 (4 O) 1.83 1.85 -13.8 -13.7 -14.2 -15.0 0.91", "25 (5 O) 1.91 2.03 16.2 16.3 16.4 17.6 0.69", "26 (4 O) 1.83 1.91 27.4 27.3 28.4 29.2 0.35", "27 (4 O) 1.79 1.93 21.1 21.1 21.7 23.0 0.61", "28 (4 O) 1.87 1.93 -21.7 -21.9 -22.6 -23.7 0.60", "29 (4 O) 1.83 1.87 -12.2 -12.1 -12.6 -13.6 0.52", "30 (5 O) 1.87 1.98 19.0 19.0 19.6 20.9 0.59", "31 (5 O) 1.87 2.09 -26.9 -27.2 -28.1 -29.4 0.54", "32 (5 O) 1.84 2.09 8.9 9.0 9.3 9.8 0.81", "33 (4 O) 1.80 1.85 -12.2 -12.2 -12.7 -13.7 0.59", "34 (6 O) 1.94 2.19 15.7 15.9 16.1 16.2 0.19", "35 (5 O) 1.84 2.25 -12.3 -12.3 -12.6 -13.4 0.10", "36 (4 O) 1.85 1.89 18.4 18.6 19.0 20.0 0.84", "37 (4 O) 1.83 1.91 24.2 24.1 24.9 26.2 0.78", "38 (5 O) 1.85 2.01 -18.0 -18.1 -18.7 -19.3 0.57", "39 (5 O) 1.88 2.02 -12.0 -12.1 -12.4 -13.6 0.96", "40 (5 O) 1.90 2.03 15.6 15.6 15.9 17.1 0.62", "41 (4 O) 1.83 1.88 8.2 8.1 8.5 9.4 0.47", "42 (4 O) 1.81 1.88 13.6 13.6 14.1 14.8 0.54", "43 (4 O) 1.79 1.91 -19.8 -19.8 -20.6 -21.7 0.92", "44 (5 O) 1.89 2.02 -17.2 -17.4 -17.8 -19.3 0.58", "45 (5 O) 1.82 2.15 -21.5 -21.6 -22.2 -23.0 0.68", "46 (5 O) 1.86 2.10 -17.3 -17.4 -17.9 -19.4 0.77", "47 (5 O) 1.86 2.19 9.1 9.4 9.4 9.2 0.76", "48 (4 O) 1.82 1.89 14.6 14.7 15.1 16.3 0.60", "49 (4 O) 1.79 1.89 11.8 11.8 12.3 12.5 0.60", "50 (5 O) 1.85 2.04 -31.2 -31.5 -32.4 -33.6 0.92", "51 (4 O) 1.79 1.93 -30.1 -30.2 -31.4 -33.1 0.41", "52 (5 O) 1.86 2.02 -11.8 -12.0 -12.3 -13.0 0.72", "53 (5 O) 1.89 2.16 -17.5 -17.8 -18.0 -19.3 0.57", "54 (4 O) 1.82 1.86 -10.1 -10.0 -10.5 -10.9 0.27", "55 (5 O) 1.89 2.16 20.0 20.0 20.4 22.2 0.37", "56 (4 O) 1.82 1.93 -19.6 -19.8 -20.4 -21.2 0.58", "57 (4 O) 1.83 1.93 16.9 17.1 17.4 17.8 0.43", "58 (5 O) 1.85 2.06 -11.1 -11.2 -11.3 -11.8 0.32", "59 (4 O) 1.83 1.90 15.8 16.0 16.2 17.3 0.76", "60 (4 O) 1.85 1.88 8.1 8.2 8.4 8.5 0.85", "61 (4 O) 1.84 1.90 -18.5 -18.7 -19.2 -20.0 0.73", "62 (5 O) 1.86 2.15 -20.7 -20.9 -21.3 -22.3 0.27", "63 (4 O) 1.81 1.90 -22.0 -22.0 -22.9 -23.8 0.34", "64 (4 O) 1.82 1.86 -11.7 -11.6 -12.1 -13.2 0.39", "65 (5 O) 1.84 2.15 -20.7 -20.9 -21.7 -22.8 0.56", "66 (4 O) 1.82 1.85 -16.7 -16.8 -17.6 -18.0 0.66", "67 (5 O) 1.84 2.10 15.1 15.2 -15.7 -17.2 0.99", "68 (6 O) 1.90 2.26 -16.0 -16.3 -16.4 -16.5 0.50", "69 (6 O) 1.94 2.10 -8.1 -8.2 -8.3 -8.8 0.78", "70 (5 O) 1.86 2.09 -25.1 -25.4 -25.9 -26.9 0.60", "71 (4 O) 1.83 1.92 -18.3 -18.2 -19.1 -20.1 0.91"], "mean_size_of_C_Q_MHz": {"all": {"r²SCAN": 16.9, "LAK": 17.0, "HSE06": 17.5, "semicore r²SCAN": 18.4}, "the 37 with 4 O": {"r²SCAN": 16.9, "LAK": 16.9, "HSE06": 17.5, "semicore r²SCAN": 18.4}, "the 31 with 5 O": {"r²SCAN": 17.4, "LAK": 17.6, "HSE06": 18.0, "semicore r²SCAN": 19.0}, "the 4 with 6 O": {"r²SCAN": 12.8, "LAK": 13.0, "HSE06": 13.1, "semicore r²SCAN": 13.3}}}, "¹⁷O": {"columns": "the atom (and its neighbours), its shortest and longest bonds in Å, C_Q in MHz in r²SCAN, LAK, HSE06 and semicore r²SCAN, and η in r²SCAN", "rows": ["72 (Ga3) 1.83 1.94 5.61 5.21 5.84 5.63 0.25", "73 (Ga3) 1.81 1.89 5.75 5.41 5.93 5.78 0.11", "74 (Ga3) 1.89 2.07 4.46 4.19 4.66 4.48 0.28", "75 (Ga3) 1.79 1.99 4.87 4.50 5.06 4.89 0.45", "76 (Ga3) 1.86 2.03 4.02 3.70 4.21 4.04 0.46", "77 (Ga3) 1.85 1.91 6.61 6.19 6.80 6.63 0.15", "78 (Ga3) 1.86 1.92 5.72 5.43 5.85 5.74 0.38", "79 (Ga3) 1.86 1.96 5.96 5.62 6.11 5.98 0.82", "80 (Ga3) 1.83 1.89 6.26 5.85 6.47 6.28 0.09", "81 (Ga3) 1.87 2.02 4.31 4.06 4.45 4.33 0.41", "82 (Ga3) 1.89 1.94 5.84 5.51 6.03 5.86 0.62", "83 (Ga2) 1.82 1.84 -5.48 -5.08 -5.71 -5.51 0.91", "84 (Ga3) 1.85 1.97 3.78 -3.57 3.95 -3.79 0.99", "85 (Ga3) 1.83 2.01 6.32 5.98 6.48 6.34 0.33", "86 (Ga3) 1.83 1.89 5.99 5.52 6.23 6.02 0.43", "87 (Ga3) 1.82 2.19 4.72 4.40 4.84 4.74 0.92", "88 (Ga3) 1.82 2.09 5.61 5.22 5.79 5.63 0.33", "89 (Ga3) 1.84 1.90 4.65 4.32 4.86 4.68 0.10", "90 (Ga3) 1.84 1.97 7.15 6.75 7.32 7.17 0.47", "91 (Ga3) 1.88 1.95 5.62 5.25 5.82 5.64 0.49", "92 (Ga4) 1.85 2.16 2.07 2.00 2.11 2.08 0.86", "93 (Ga3) 1.85 2.03 3.84 3.55 3.97 3.86 0.74", "94 (Ga3) 1.83 2.01 4.96 4.65 5.13 4.98 0.57", "95 (Ga3) 1.82 2.09 4.41 4.10 4.54 4.41 0.52", "96 (Ga3) 1.85 1.93 5.14 4.79 5.34 5.15 0.58", "97 (Ga3) 1.86 1.98 5.82 5.39 6.03 5.85 0.14", "98 (Ga3) 1.86 1.93 6.58 6.19 6.78 6.61 0.19", "99 (Ga3) 1.81 2.01 5.42 5.07 5.58 5.43 0.45", "100 (Ga3) 1.85 1.92 5.46 5.11 5.66 5.48 0.27", "101 (Ga2) 1.84 1.90 -4.69 -4.48 -4.83 -4.72 0.72", "102 (Ga3) 1.84 1.87 5.02 4.75 5.14 5.04 0.23", "103 (Ga3) 1.86 1.93 5.44 5.14 5.57 5.46 0.29", "104 (Ga3) 1.80 2.10 4.95 4.63 5.11 4.96 0.69", "105 (Ga3) 1.85 1.89 5.39 5.04 5.58 5.42 0.19", "106 (Ga3) 1.84 1.94 3.64 3.38 3.79 3.66 0.39", "107 (Ga3) 1.91 1.98 3.88 3.55 4.03 3.89 0.50", "108 (Ga4) 1.84 2.10 -2.91 -2.73 -3.04 -2.92 0.66", "109 (Ga2) 1.79 1.84 -5.94 -5.64 -6.13 -5.96 0.83", "110 (Ga3) 1.88 1.90 4.60 4.28 4.73 4.61 0.22", "111 (Ga3) 1.83 2.01 4.59 4.31 4.73 4.60 0.65", "112 (Ga3) 1.83 1.93 5.64 5.26 5.82 5.66 0.57", "113 (Ga3) 1.81 2.19 5.63 5.31 5.76 5.64 0.47", "114 (Ga3) 1.83 1.90 4.95 4.60 5.15 4.97 0.17", "115 (Ga4) 1.83 2.03 -2.03 -1.93 -2.09 -2.04 0.88", "116 (Ga3) 1.86 1.95 6.11 5.75 6.28 6.13 0.54", "117 (Ga4) 1.91 2.28 3.87 3.65 3.98 3.89 0.83", "118 (Ga3) 1.81 2.15 3.57 3.38 3.71 3.59 0.76", "119 (Ga3) 1.86 1.94 5.38 5.16 5.49 5.41 0.44", "120 (Ga3) 1.85 2.09 5.95 5.50 6.13 5.96 0.28", "121 (Ga3) 1.83 2.26 5.33 5.04 5.40 5.35 0.82", "122 (Ga3) 1.86 2.02 5.92 5.52 6.13 5.93 0.36", "123 (Ga3) 1.88 1.92 6.31 5.92 6.50 6.33 0.21", "124 (Ga3) 1.86 1.95 6.06 5.69 6.27 6.08 0.53", "125 (Ga3) 1.80 2.15 5.17 4.83 5.31 5.19 0.72", "126 (Ga3) 1.79 1.98 5.09 4.71 5.28 5.10 0.28", "127 (Ga3) 1.89 1.97 4.67 4.31 4.88 4.68 0.34", "128 (Ga3) 1.78 1.93 5.63 5.23 5.84 5.66 0.20", "129 (Ga3) 1.84 1.93 5.36 5.00 5.53 5.38 0.39", "130 (Ga3) 1.87 2.10 4.15 3.94 4.30 4.17 0.29", "131 (Ga3) 1.84 1.92 5.30 5.04 5.44 5.32 0.19", "132 (Ga3) 1.80 1.96 4.81 4.38 5.00 4.81 0.61", "133 (Ga3) 1.84 1.90 5.22 4.85 5.43 5.25 0.70", "134 (Ga3) 1.82 1.95 4.64 4.30 4.80 4.65 0.54", "135 (Ga3) 1.81 1.95 4.23 3.87 4.41 4.24 0.78", "136 (Ga3) 1.85 1.90 5.40 5.11 5.54 5.43 0.34", "137 (Ga3) 1.85 1.93 4.57 4.25 4.71 4.58 0.39", "138 (Ga3) 1.82 2.00 5.70 5.35 5.86 5.71 0.38", "139 (Ga3) 1.85 1.85 5.60 5.14 5.84 5.63 0.36", "140 (Ga3) 1.83 1.98 5.81 5.47 5.99 5.83 0.34", "141 (Ga3) 1.79 1.99 5.70 5.34 5.83 5.72 0.62", "142 (Ga3) 1.83 2.01 5.72 5.45 5.85 5.73 0.14", "143 (Ga3) 1.85 1.91 5.95 5.48 6.20 5.97 0.32", "144 (Ga3) 1.83 2.16 4.46 4.20 4.61 4.48 0.44", "145 (Ga3) 1.83 1.95 4.91 4.48 5.13 4.93 0.77", "146 (Ga3) 1.84 2.01 6.08 5.67 6.31 6.10 0.17", "147 (Ga3) 1.84 1.95 4.90 4.58 5.07 4.92 0.48", "148 (Ga3) 1.84 1.96 5.98 5.62 6.18 6.00 0.32", "149 (Ga3) 1.82 1.91 5.43 5.04 5.63 5.45 0.51", "150 (Ga3) 1.90 1.93 4.78 4.60 4.91 4.80 0.59", "151 (Ga3) 1.85 1.95 2.26 2.08 2.42 2.28 0.39", "152 (Ga3) 1.86 2.02 5.17 4.87 5.28 5.18 0.37", "153 (Ga3) 1.87 1.92 6.12 5.81 6.26 6.14 0.25", "154 (Ga3) 1.85 1.94 4.33 4.05 4.43 4.34 0.63", "155 (Ga4) 1.96 2.06 -1.85 -1.77 -1.90 -1.84 0.46", "156 (Ga4) 1.88 2.25 3.46 3.29 3.53 3.46 0.53", "157 (Ga3) 1.86 1.94 6.08 5.78 6.22 6.11 0.17", "158 (Ga3) 1.87 1.98 -2.72 -2.60 -2.85 -2.74 0.61", "159 (Ga3) 1.85 1.95 5.57 5.29 5.67 5.60 0.51", "160 (Ga3) 1.84 1.96 5.83 5.53 5.97 5.85 0.24", "161 (Ga3) 1.83 2.01 6.28 5.85 6.50 6.30 0.33", "162 (Ga4) 1.92 2.07 2.48 2.45 2.50 2.49 0.53", "163 (Ga3) 1.83 1.89 6.76 6.49 6.88 6.78 0.20", "164 (Ga2) 1.79 1.82 -4.63 -4.34 -4.85 -4.66 0.98", "165 (Ga3) 1.84 1.98 6.45 6.01 6.66 6.47 0.11", "166 (Ga3) 1.85 1.92 6.37 6.04 6.55 6.40 0.24", "167 (Ga3) 1.84 2.00 5.88 5.49 6.05 5.90 0.24", "168 (Ga3) 1.82 1.93 6.11 5.71 6.31 6.15 0.22", "169 (Ga3) 1.86 1.90 6.30 5.92 6.48 6.32 0.13", "170 (Ga3) 1.82 1.94 5.28 4.97 5.46 5.30 0.01", "171 (Ga3) 1.83 2.02 5.59 5.25 5.70 5.62 0.73", "172 (Ga3) 1.84 2.00 6.18 5.87 6.32 6.20 0.40", "173 (Ga3) 1.82 1.96 4.59 4.31 4.73 4.61 0.51", "174 (Ga3) 1.87 1.94 6.31 6.01 6.42 6.33 0.00", "175 (Ga3) 1.86 1.92 5.98 5.66 6.15 6.00 0.20", "176 (Ga3) 1.86 1.97 4.31 4.04 4.46 4.33 0.50", "177 (Ga3) 1.85 1.95 6.40 6.03 6.59 6.43 0.57", "178 (Ga3) 1.86 1.88 6.76 6.41 6.92 6.79 0.30", "179 (Ga3) 1.84 2.00 5.10 4.77 5.25 5.12 0.46"], "mean_size_of_C_Q_MHz": {"all": {"r²SCAN": 5.15, "LAK": 4.84, "HSE06": 5.32, "semicore r²SCAN": 5.17}, "the 4 with 2 metals": {"r²SCAN": 5.18, "LAK": 4.89, "HSE06": 5.38, "semicore r²SCAN": 5.21}, "the 97 with 3 metals": {"r²SCAN": 5.33, "LAK": 5.0, "HSE06": 5.5, "semicore r²SCAN": 5.35}, "the 7 with 4 metals": {"r²SCAN": 2.67, "LAK": 2.55, "HSE06": 2.73, "semicore r²SCAN": 2.68}}}, "run_times": ["r²SCAN ground state, with core levels and field gradients, in VASP (180 atoms): 647 s on 16 vCPUs (AMD EPYC).", "LAK ground state, with core levels and field gradients, in VASP (180 atoms): 567 s on 16 vCPUs (Intel Xeon).", "HSE06 ground state, with core levels and field gradients, in VASP (180 atoms): 3,286 s on 16 vCPUs (Intel Xeon).", "semicore r²SCAN ground state, with core levels and field gradients, in VASP (180 atoms): 2,956 s on 16 vCPUs (AMD EPYC)."]}